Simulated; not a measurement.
{"formula": "EuCd2As2", "space_group": "P-3m1", "property": "Bader charges", "method": {"name": "r²SCAN+rVV10, with Bader's analysis of the density", "program": "our DFT code", "known_error": "In our tests on over 100 crystals, our DFT code's and VASP's mean charges of an element differed by 0.01 e in the median, and by about 0.3 e at most, in perchlorates, where our DFT code's match a calculation with all the electrons."}, "notes": ["A Bader charge is not an oxidation state: in a salt it's usually smaller, and in an alloy it also counts how the atoms share the space.", "Our own script averages the atoms' charges, and gives any maximum of the density on a bond between two like atoms of a non-metal or metalloid to those atoms.", "Electrons between the atoms, as in an electride, count as an atom's unless the density has a maximum there.", "The remaining notes are on the crystal's structure and ground state.", "r²SCAN can make the volume of a compound of divalent Eu 5% too small."], "caution": "The crystal's structure or ground state is in some doubt; see the notes after the results.", "structure": {"cell": {"a": 4.44, "c": 7.215}, "sites": [["Eu", "1a", 0, 0, 0], ["Cd", "2d", "1/3", "2/3", 0.3651], ["As", "2d", "1/3", "2/3", 0.757]], "relaxed_in": "r²SCAN+rVV10", "starting_structure": "a calculated one from the Materials Project"}, "values": {"mean_charges_e": {"Eu": 1.38, "Cd": 0.48, "As": -1.17}, "mean_basin_volumes_Å3": {"Eu": 20.7, "Cd": 21.5, "As": 29.8}}, "ground_state": {"method": "r²SCAN+rVV10", "program": "our DFT code", "energy_above_hull_meV_per_atom": 0, "magnetic_order": "ferromagnetic", "kind_of_order_is_decided_in_this_method": false}, "notes_on_the_results": {"notes": ["The remaining notes are on the crystal's structure and ground state.", "The magnetic order is undecided, since the lowest states are too close to rank with confidence.", "r²SCAN puts europium's filled 4f states too high, which often closes a gap, and then makes its magnetic order unreliable. In that functional the crystal's electrons nearly fill whole bands, so the real one may well be a semiconductor.", "r²SCAN+rVV10 can choose the wrong magnetic order in a metal."]}, "run_times": {"this_property": ["Our DFT code, r²SCAN+rVV10 single point with Bader charges (5 atoms, 900 k-points, spin-polarised): 21 s on 16 vCPUs (AMD EPYC)."]}}